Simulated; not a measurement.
{"formula": "Zr3TiO8", "space_group": "I-42m", "property": "point defect", "of": {"defect": "Zr on Ti's site"}, "method": {"name": "HSE06 supercell at one k-point, with the atoms held where r²SCAN left them after a search in PBEsol, and corrected for its size", "program": "VASP 6.6.1, with our DFT code for the band gap and the permittivities, and pydefect 0.10.1 for the correction", "known_error": "This sort of defect wasn't checked systematically, but donors' levels deeper than 0.1 eV were 0.3 eV from measured ones on average, and anion vacancies' 0.5 eV."}, "notes": ["Charges from +2 to −2 were calculated, in a supercell of 60 atoms whose images lie 9.5 Å apart. There, at one mean-value k-point, away from Γ, VASP relaxed 14 defect structures with PBEsol, and then, with r²SCAN, the best at each charge that the defect held. A relaxation stops, often at its first step in the second functional, once it is predicted to gain under 4 meV more in the first or 8 meV in the second, and that gain is counted. One that runs out of steps may have up to 50 meV left. The size correction (after Kumagai and Oba) uses a static permittivity of 18 to 49 by axis.", "Where Zr has a partly filled d or f shell, its levels are less sure, since its structures and spins are r²SCAN's, and a hybrid too can misplace such a shell.", "An electron that might trap itself beside it wasn't sought. This Zr has no valence electron left to give once the defect's charge is 0, so at +2 the further holes are on the host's atoms, some of which may have formed a new bond. Only the nearest neighbours are listed, so longer bonds may be left out.", "The remaining notes are on the crystal's structure and ground state.", "In a wide-gap oxide of Ti, V, Nb, Ta, Mo or W, the gap in r²SCAN is typically 0 to 15% below the measured edge of absorption, by our tests."], "caution": "Some of these results are doubtful; see the notes after them.", "values": {"host_band_gap_eV": 5.13, "stable_charges": [2, 0], "transition_levels": [{"charges": "+2/0", "above_valence_band_eV": 0.96, "below_conduction_band_eV": 4.17}]}, "structure": {"cell": {"a": 5.041, "c": 10.462}, "sites": [["Zr", "2a", 0, 0, 0], ["Zr", "4d", 0, 0.5, 0.25], ["Ti", "2b", 0, 0, 0.5], ["O", "8i", 0.2073, 0.2073, 0.1572], ["O", "8i", 0.2222, 0.2222, 0.4085]], "relaxed_in": "r²SCAN", "starting_structure": "a calculated one from the Materials Project"}, "ground_state": {"method": "r²SCAN", "program": "our DFT code", "energy_above_hull_meV_per_atom": 22, "magnetic_order": "none"}, "notes_on_the_results": {"notes": ["VASP then ran HSE06 on three of the defect's structures and on the perfect cell, with the atoms held. Those are the states that were stable in r²SCAN or might become so, and the hybrid hasn't tested any other charge. The valence-band top is the perfect cell's highest level, moved by r²SCAN's step from its k-point to the true top, and the gap of 5.1 eV is HSE06's by our DFT code.", "As the Fermi level rises through the gap, the defect's charge goes from +2 to 0. (+2/0) lies 0.96 eV above the valence-band top and 4.17 eV below the conduction-band bottom. It takes more than one electron at once (negative U), and there the charge +1 lies 0.71 eV higher. No negative state was found to be stable in the gap.", "Counting from the valence-band top, the study from r²SCAN's energies, in the same gap, has (+2/0) at 0.83 eV.", "At a charge of 0, it has 4 O at 2.00 Å, where Ti had 4 O at 1.85 Å. At a charge of +2, it has 6 O at 1.96 to 2.35 Å, where Ti had 4 O at 1.85 Å, and lies 0.3 Å off the site, and one O atom has moved 1.2 Å off its site.", "At a charge of +2, HSE06 leaves a force of 1.0 eV/Å, net of any in the perfect cell, on an atom, so that state might gain up to some tenths of an eV by relaxing.", "In the study in r²SCAN, but for the move of the valence-band top to HSE06's, the last hole at a charge of +2 is bound hardly more deeply, if at all, than one that traps itself in the perfect crystal, which gains 0.44 eV with its self-interaction avoided. So it may belong or pass to the host, and that charge may not be stable. In such a compound of Ti, HSE06's gap may be too wide as well as too narrow, and the levels' depths err with it."]}, "run_times": {"this_property": ["Our DFT code, r²SCAN single point (12 atoms, 75 k-points): 4 s on 4 vCPUs (AMD EPYC 9R45).", "Our DFT code, HSE06 single point with band energies (12 atoms, 75 k-points, bands at 6 k-points): 58 s on 16 vCPUs (AMD EPYC).", "Our DFT code, r²SCAN single point with band energies (12 atoms, 147 k-points, bands at 4 k-points): 7 s on 4 vCPUs (AMD EPYC).", "Our DFT code, r²SCAN DFPT Γ-point phonons, permittivity and Born charges with their ground state (12 atoms, 75 k-points, further k-points of its own for the field's response): 16 s on 16 vCPUs (Intel Xeon).", "pydefect, finite-size charge corrections, 19 runs: 2 to 4 s each on 4 vCPUs (AMD EPYC), summing to 48 s.", "Its runs, timed or not, include those on the perfect crystal, and the semilocal search for the defect's structures."]}}